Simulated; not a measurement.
{"formula": "Pb7Bi4Se13", "space_group": "C2/m", "property": "an insulator's quasiparticle gap, as photoemission measures it", "method": {"name": "G₀W₀, starting from the crystal as relaxed in r²SCAN+rVV10", "program": "dft", "settings": {"start": "r²SCAN"}, "as_run": ["G₀W₀ from r²SCAN, by the DFT code, on the structure that r²SCAN+rVV10 relaxed in the DFT code, with the screening's full dependence on frequency and without spin–orbit coupling or phonons."], "by_quantity": ["band gap, least direct gap: G₀W₀ from r²SCAN"], "in_general": "One step of many-body perturbation theory corrects a starting functional's band edges for screened exchange and correlation. Excitons, phonons and spin–orbit coupling, which usually lower absorption edges, are left out. Started from r²SCAN it averaged 0.1 eV above 24 simple solids' measured gaps, and started from HSE06 0.3, scattering by 0.2. From r²SCAN, shallow filled d levels left gaps too narrow, by 1.4 eV in CuCl and 0.5 in ZnO, probably partly because our basis is incomplete. The DFT code calculates the quasiparticle levels. Our own scripts extrapolate them in plane waves and k-points, interpolate the corrections onto the crystal's denser bands, and for heavy atoms may estimate spin–orbit coupling from its effect in r²SCAN.", "caveats": ["The real crystal has Pb and Bi partly mixed. This is an ordered model of it."]}, "notes": ["G₀W₀ from r²SCAN, by the DFT code, on the structure that r²SCAN+rVV10 relaxed in the DFT code, with the screening's full dependence on frequency and without spin–orbit coupling or phonons."], "caution": "Some of these results are doubtful; see the notes after them.", "values": {"band_gap_by_G₀W₀_from_r²SCAN_in_eV": 0.98, "least_direct_gap_by_G₀W₀_from_r²SCAN_in_eV": 0.98, "excess_of_the_least_direct_gap_over_the_band_gap_by_G₀W₀_from_r²SCAN_in_eV": 0}, "structure": {"cell": {"a": 14.072, "b": 4.229, "c": 23.654, "beta": 96.79}, "sites": [["Pb", "2a", 0, 0, 0], ["Pb", "4i", 0.1472, 0, 0.5414], ["Pb", "4i", 0.2611, 0, 0.2844], ["Pb", "4i", 0.4799, 0, 0.163], ["Bi", "4i", 0.2571, 0, 0.9138], ["Bi", "4i", 0.4407, 0, 0.6234], ["Se", "2d", 0, 0.5, 0.5], ["Se", "4i", 0.0784, 0, 0.6518], ["Se", "4i", 0.1207, 0, 0.1178], ["Se", "4i", 0.1514, 0, 0.8071], ["Se", "4i", 0.2082, 0, 0.408], ["Se", "4i", 0.3672, 0, 0.0402], ["Se", "4i", 0.3834, 0, 0.7314]], "relaxed_in": "r²SCAN+rVV10", "starting_structure": "a calculated one from the Materials Project"}, "notes_on_the_results": {"notes": ["Band gap by G₀W₀: 0.98 eV, direct, at the zone-boundary point k = (1, 0, −0.5). Here k is in the reciprocal axes of the conventional cell.", "In r²SCAN without rVV10, G₀W₀'s two edge states lie 0.77 eV apart. With bare exact exchange in place of r²SCAN's exchange and correlation they would lie 5.0 eV apart, so screening takes back 4.1 eV. The quasiparticles' weights Z are 0.77 at the top and 0.79 at the bottom.", "Convergence: 12 k-points, with the screening and the empty bands cut off at 100 eV, give an unconverged 0.87 eV. Extrapolating the mesh, from 5 and 12 points, changes that by −0.07 eV. Extrapolating the basis, by runs with harder PAW files and cutoffs of up to 260 eV on a coarser mesh, and by a remainder that is fitted to higher cutoffs in small cells, changes it by +0.17 eV. An edge lies between the mesh's points, where the correction is interpolated. The numerical error is about ±0.09 eV, mostly from the k-mesh.", "Spin–orbit coupling narrows r²SCAN's gap by 0.58 eV, and with its effect on each edge G₀W₀ would give about 0.39 eV."], "on_the_method": {"caveats": ["An edge lies between the mesh's points, where the correction is interpolated. The numerical error is about ±0.09 eV, mostly from the k-mesh."], "uncertainty_of_the_calculation": {"band gap": "0.09 eV"}}}, "run_times": {"this_calculation": ["G₀W₀@r²SCAN quasiparticle energies with their ground state, 3 runs (24 atoms): from 24 s (3 k-points, 1,770 bands, 100 eV screening cutoff) to 47 s (5 k-points, 1,770 bands, 100 eV screening cutoff) on 16 vCPUs, summing to 1.9 min.", "G₀W₀@r²SCAN quasiparticle energies with their ground state, 3 runs (24 atoms): from 67 s (3 k-points, 3,591 bands, 165 eV screening cutoff) to 5.7 min (3 k-points, 6,880 bands, 260 eV screening cutoff) on 60 vCPUs (AMD EPYC), summing to 8.0 min.", "r²SCAN+rVV10 single point with band energies (24 atoms, 40 k-points, bands at 3 k-points): 14 s on 16 vCPUs (Intel Xeon).", "r²SCAN single point (24 atoms, 20 k-points): 25 s on 4 vCPUs (AMD EPYC).", "r²SCAN single point (24 atoms, 80 k-points): 26 s on 16 vCPUs (AMD EPYC).", "r²SCAN single point with band energies, 4 runs (24 atoms, 40 k-points): from 14 s (bands at 11 k-points) to 45 s (bands at 98 k-points) on 16 vCPUs, summing to 92 s.", "r²SCAN+SOC single point with band energies, 2 runs (24 atoms, 40 k-points): 60 s (with a search for the band edges over many further k-points) and 63 s (bands at 9 k-points) on 16 vCPUs.", "Together these used 9.6 vCPU-hours."]}}